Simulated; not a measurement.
{"formula": "Sr2YGaCr2O7", "space_group": "Ima2", "property": "magnetocrystalline anisotropy and orbital moments", "method": {"name": "r²SCAN with spin–orbit coupling, in the projected form, by second variation, without the spins' canting", "program": "dft", "known_error": "Our tests hardly cover such a crystal, and so don't give its error. r²SCAN has no unique form for spins that can tilt. On 60 random magnets with small cells, in the DFT code but with older PAW data and coarser k-meshes, the spin–orbit part in its multicollinear form, which we trust less, differed from the projected form's by a median of 21%, and had the other sign for 6."}, "notes": ["Spin–orbit coupling is added to the collinear state by second variation. In r²SCAN the spin moments within atomic spheres are Cr ±2.67 μB. This calculation leaves out the U, so its moments and gap differ from the ground state's. Without spin–orbit coupling, and on a rough k-mesh, the gap is about 1.9 eV.", "The anisotropy is for 0 K, and includes the dipolar energy. We haven't tested the orbital moments against measurements.", "The remaining notes are on the crystal's structure and ground state.", "In our tests on oxides, the gap in r²SCAN with a U missed measured ones by 0.5 eV on average, and was about as often too wide as too narrow.", "r²SCAN+U can choose the wrong magnetic order, or give one to a crystal that really has none."], "caution": "Some of these results are doubtful; see the notes after them.", "structure": {"cell": {"a": 22.565, "b": 5.592, "c": 5.477}, "sites": [["Sr", "8c", 0.1524, 0.0198, 0], ["Y", "4a", 0, 0, 0.0059], ["Ga", "4b", 0.25, 0.5703, 0.9692], ["Cr", "8c", 0.0686, 0.5009, 0.0086], ["O", "4b", 0.25, 0.6297, 0.6281], ["O", "8c", 0.0646, 0.2265, 0.2348], ["O", "8c", 0.0675, 0.7252, 0.2843], ["O", "8c", 0.1757, 0.0473, 0.5298]], "relaxed_in": "r²SCAN+U (U = 1 eV on Cr)", "starting_structure": "a calculated one from the Materials Project"}, "values": {"anisotropy_constant_MJ_per_m3": 0.4, "anisotropy_energy_meV_per_magnetic_atom": 0.21, "easy_axis": "a", "hard_axis": "b", "direction_is_clear_of_the_known_error": null, "orbital_moments_μB": {"spins along a": {"Cr": -0.024}, "spins along c": {"Cr": -0.013}}}, "ground_state": {"method": "r²SCAN+U", "program": "dft", "energy_above_hull_meV_per_atom": 58, "magnetic_order": "antiferromagnetic"}, "notes_on_the_results": {"notes": ["These values belong to the calculated collinear order, which may well not be the real one, and another order would have others. With no atom moved, an order that alternates from cell to cell lies 0.7 meV per Cr lower than the order that the search found.", "In the calculated order, spins are opposed in all of the Cr–Cr pairs at 3.10 Å and in all at 3.91 Å. The real crystal's pattern can be another.", "These values may be far off, even in sign, since it is an insulator whose Cr has 3 of one spin's d orbitals, and none of the other's, over 80% full, but doesn't lie in an octahedron of anions.", "The easiest direction comes out as a. Spins along c cost 0.214 meV per magnetic atom more, and along b, the hardest, 0.221. The barrier between the first two is K = 0.397 MJ/m³. In our tests on insulators semilocal functionals have missed by as much as this K, so which direction is easiest is in some doubt.", "In meV per magnetic atom, the energy along c less that along a is made of +0.230 from spin–orbit coupling in second variation and −0.016 from the dipolar fields between the atoms (without a sample's shape). Half the change in each element's spin–orbit energy is Sr −0.001, Y −0.003, Ga +0.001, Cr +0.233, O +0.001. That splits what two elements cause together equally between them, and would add up to the first part if second order were exact.", "Orbital moments are means over a site's atoms, projected on orthogonalised (Löwdin) atomic orbitals, in second variation, and positive where parallel to the atom's spin.", "The dipolar part is summed over the spin density of the run without spin–orbit coupling. It leaves out each atom's field on itself, taking an atom to be all the points that lie nearest to it. With touching spheres as the atoms, it would be +0.011 meV per magnetic atom, in place of −0.016.", "In its projected form, r²SCAN sees the spin density only along the direction that is being tested, so a tilt of the spins away from that direction has no exchange field. Symmetry lets the spins cant when they lie along some of these directions. The projected form leaves out the energy of that canting, which can exceed the whole anisotropy, and reverse its sign. Second variation in the multicollinear form, which includes canting but can also give an ion a false anisotropy, above all one of spin ½, would make the whole energy along c less that along a +0.168 meV per magnetic atom, in place of +0.214.", "The finest k-mesh has 200 points, with a smearing of 0.05 eV. The directions are compared by their free energies at that smearing. The PAW data and the cutoff, of 594 eV, are the defaults of the DFT code."]}, "run_times": {"this_property": ["r²SCAN single point (26 atoms, 25 k-points, spin-polarised): 26 s on 8 vCPUs (Intel Xeon).", "NumPy and SciPy, dipolar sum over the spin density: 21 s on 8 vCPUs (Intel Xeon).", "r²SCAN single point with force-theorem magnetic anisotropy, continued from the converged state, 3 runs (26 atoms, 25 k-points, spin-polarised): from 76 s to 6.4 min (200-point k-mesh for the non-self-consistent bands) on 8 vCPUs (Intel Xeon), summing to 14 min.", "Together these used 1.9 vCPU-hours."]}}